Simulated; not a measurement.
{"formula": "BaPd2SbAs", "space_group": "I4/mmm", "property": "band gap", "method": {"name": "HSE06, without phonons or spin–orbit coupling, but for the values that name the coupling", "program": "dft", "known_error": "In our tests HSE06 closed several narrow gaps, of up to 0.3 eV, and an optical one of 0.75 eV. A zero can also be false where the real crystal has a lower symmetry."}, "structure": {"cell": {"a": 4.655, "c": 21.283}, "sites": [["Ba", "4e", 0, 0, 0.13], ["Pd", "4c", 0, 0.5, 0], ["Pd", "4e", 0, 0, 0.2994], ["Sb", "4e", 0, 0, 0.4298], ["As", "4d", 0, 0.5, 0.25]], "relaxed_in": "r²SCAN", "starting_structure": "a calculated one, made by putting other elements into a structure from the Materials Project or the Crystallography Open Database and relaxing it with the learned potential PET-OMat"}, "values": {"band_gap_eV": 0.0, "band_gap_with_spin_orbit_eV": 0.0}, "ground_state": {"method": "r²SCAN", "program": "dft", "energy_above_hull_meV_per_atom": 1, "band_gap_eV": 0.0, "band_gap_with_spin_orbit_eV": 0.0, "magnetic_order": "none"}, "notes_on_the_results": {"notes": ["When HSE06 is made self-consistent with spin–orbit coupling, there is still no gap."]}, "run_times": {"this_property": ["HSE06 single point with band energies (10 atoms, 64 k-points, bands at 8 k-points): 20 s on 16 vCPUs (AMD EPYC).", "r²SCAN+SOC single point with band energies (10 atoms, 147 k-points, with a search for the band edges over many further k-points): 30 s on 16 vCPUs (AMD EPYC).", "HSE06+SOC single point with band energies (10 atoms, 64 k-points, bands at 3 k-points): 2.1 min on 32 vCPUs (Intel Xeon).", "Together these used 82 vCPU-minutes."]}}